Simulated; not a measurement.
{"formula": "KMnP", "space_group": "P4/nmm", "property": "infrared spectrum", "method": {"name": "r²SCAN+rVV10, from the harmonic vibrations at Γ and the Born charges, with those charges from Berry phases, and with the electronic permittivity in HSE06", "program": "dft", "known_error": "In our tests of r²SCAN on 200 measured infrared and Raman lines of 41 crystals, half of the frequencies were within 1.6% and nine in ten within 7%, soft ones worst, but no intensity was compared with a measurement; none of those tests was on a magnet."}, "notes": ["In our tests HSE06's electronic permittivity was 5% below the measured one in MnO, and 7 to 25% below PBEsol+U's in four oxides.", "By symmetry, the optical modes are 2A1g + B1g + 3Eg, seen in Raman spectra alone; and 2A2u + 2Eu, seen in infrared spectra alone.", "Only a few kinds of bond are examined in naming a mode's motion, so it may also stretch others.", "The lines are at their harmonic, transverse frequencies. Stability away from Γ wasn't calculated. Intensities are areas, averaged over directions and for a mole of the formula as it's written. A relative one has the largest as 100, and is null where symmetry forbids the line. Brackets give the direction of the field that is absorbed. Only the main shares of the kinetic energy are given.", "The remaining notes are on the crystal's structure and ground state.", "Without a U, the gap in r²SCAN+rVV10 of a compound with moments on an open d shell can be several times too narrow.", "r²SCAN+rVV10 can choose the wrong magnetic order, or give one to a crystal that really has none."], "caution": "The crystal's structure or ground state is in some doubt; see the notes after the results.", "values": {"infrared_active_lines": 4, "strongest_line_cm-1": 275, "its_intensity_km_per_mol": 529, "total_intensity_km_per_mol": 672, "highest_polar_longitudinal_frequency_cm-1": 323, "lines": [{"frequency_cm-1": 118, "symmetry": "Eg", "relative_intensity": null, "raman_active": true, "kinetic_energy": "K 93%"}, {"frequency_cm-1": 128, "symmetry": "Eu (⊥ c)", "relative_intensity": 6, "raman_active": false, "kinetic_energy": "K 67%, Mn 28%"}, {"frequency_cm-1": 148, "symmetry": "A1g", "relative_intensity": null, "raman_active": true, "kinetic_energy": "K 97%"}, {"frequency_cm-1": 153, "symmetry": "A2u (∥ c)", "relative_intensity": 12, "raman_active": false, "kinetic_energy": "K 69%, Mn 17%"}, {"frequency_cm-1": 162, "symmetry": "Eg", "relative_intensity": null, "raman_active": true, "kinetic_energy": "Mn 74%, P 22%"}, {"frequency_cm-1": 169, "symmetry": "B1g", "relative_intensity": null, "raman_active": true, "kinetic_energy": "Mn 100%"}, {"frequency_cm-1": 261, "symmetry": "A1g", "relative_intensity": null, "raman_active": true, "kinetic_energy": "P 97%", "motion": "stretches Mn–P"}, {"frequency_cm-1": 271, "symmetry": "Eg", "relative_intensity": null, "raman_active": true, "kinetic_energy": "P 72%, Mn 25%", "motion": "stretches Mn–P"}, {"frequency_cm-1": 275, "symmetry": "Eu (⊥ c)", "relative_intensity": 100, "raman_active": false, "kinetic_energy": "P 70%, Mn 28%", "motion": "stretches Mn–P"}, {"frequency_cm-1": 297, "symmetry": "A2u (∥ c)", "relative_intensity": 9, "raman_active": false, "kinetic_energy": "P 61%, Mn 39%", "motion": "stretches Mn–P"}]}, "structure": {"origin_choice": 2, "cell": {"a": 4.192, "c": 7.607}, "sites": [["K", "2c", 0.25, 0.25, 0.3561], ["Mn", "2a", 0.75, 0.25, 0], ["P", "2c", 0.25, 0.25, 0.8235]], "relaxed_in": "r²SCAN+rVV10", "starting_structure": "a calculated one from the Materials Project"}, "ground_state": {"method": "r²SCAN+rVV10", "program": "dft", "energy_above_hull_meV_per_atom": 0, "magnetic_order": "antiferromagnetic"}, "notes_on_the_results": {"notes": ["The Born charges, as means over directions and each element's atoms, are 1.11 for K, 1.11 for Mn and −2.22 for P. A line's dipole needn't follow from the mean Born charges, since their principal values run from 0.21 to 1.57 for Mn and from −2.58 to −1.49 for P.", "The remaining notes are on the crystal's structure and ground state.", "The crystal's relaxation moved far from the starting structure.", "The crystal's strongest bonds, judged by their lengths, formed layers before its relaxation, and now form a three-dimensional network."]}, "run_times": {"this_property": ["r²SCAN+rVV10 finite-difference Γ-point phonons with their ground state (12 atoms, 98 k-points, spin-polarised): 79 s on 16 vCPUs (AMD EPYC).", "r²SCAN+rVV10 single point with Berry-phase polarisation, 9 runs (12 atoms, 243 k-points, spin-polarised): 13 to 69 s each on 16 vCPUs, summing to 4.8 min.", "HSE06 single point (12 atoms, 32 k-points, spin-polarised): 19 s on 16 vCPUs (Intel Xeon).", "HSE06 DFPT permittivity and Born charges with their ground state (12 atoms, 32 k-points, 400-point k-mesh for the field's response in a reduced basis, 784-point k-mesh for the sum of the electric susceptibility, 9-point k-mesh for the exact exchange in that response, spin-polarised): 32 min on 32 vCPUs (Intel Xeon).", "Together these used 19 vCPU-hours."]}}